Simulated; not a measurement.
{"subject": "Diffusion of one B adatom on bare ZrN(100)", "series": ["Adatoms on bare ZrN(100), in which the adatom changes", "B adatoms on bare faces of compounds and semiconductors, in which the substrate changes"], "substrate": "The cell has Zr₃₆N₃₆ and one adatom, in 9.71 × 9.71 Å at 90°, and is 22.4 Å high. The slab was cut from the bulk crystal, with 4 atomic layers. The lowest 2 are held at the bulk's places. Its lattice constants are r²SCAN+rVV10's. The clean slab was relaxed in each semilocal method, also from one random shake, which found nothing lower by over 0.02 eV.", "method": {"r²SCAN+rVV10": "Plane-wave PAW in the DFT code, with a cutoff of 510 eV (the middle of a smooth one), 3 × 3 k-points centred on Γ, Gaussian smearing of 0.15 eV extrapolated to zero, and a dipole correction. Sites and saddles were run without spin, unless a test of each found a lower magnetic state. Each site and saddle is converged to 0.03 eV/Å on DFT's own forces, and each saddle's DFT curvature along its path is negative or nearly zero, unless a doubt says otherwise. Forces had an SCF tolerance of 1e-6 eV an atom, which is looser than the default. Each energy had the default, and the program's search for lower electronic states.", "rev-vdW-DF2": "Converged in the same way in the same cell, with a cutoff of 510 eV. Its points began at r²SCAN+rVV10's, and it had no search of its own for other sites or paths.", "RPBE": "Converged in the same way in the same cell, with a cutoff of 510 eV. Its points began at r²SCAN+rVV10's, and it had no search of its own for other sites or paths.", "search": "The learned potential PET-MAD-S v1.6.0, corrected to this case's 10 r²SCAN+rVV10 points, proposed the structures. From 6 unlike places it found 1 site and traced 1 path between sites. Exchange with the surface's atoms isn't covered. Every energy here is DFT's, but which sites a saddle joins, and the stability of each point in other directions, rest on that corrected potential.", "left_out": "The energies have no zero-point or thermal part, and no spin–orbit coupling. The cell is neutral, and the surface has no defects but those named."}, "known_errors": ["Against 87 measured barriers on flat faces, mostly of metals, r²SCAN+rVV10's median error is 26% (0.08 eV), more often too high than too low, which misses our mark of 20%. Between cases that share an adatom or a substrate and differ by over 0.1 eV, it has the right order in 169 of 186 pairs, with a mean error of 47% of the mean difference. The measurements have errors too, and those of different laboratories sometimes differ severalfold. Only 9 of them aren't on metals (Ge(001), Si(001), TiO2(110), graphene), and there the median error is 31% (0.09 eV), or 26% in PBEsol.", "Against 26 measured adsorption energies of metal atoms, nearly all on metals, r²SCAN+rVV10's median error is 26% (0.53 eV; always guessing the measured median gives 15%), and it binds too strongly in 21. That misses our mark of 10%.", "A harder search from other starts, begun on another potential, was made for 19 random cases of this sort (4 slower ones, on the less symmetric faces above all, had not ended, and may do worse). It changed 1 of 18 barriers by over 0.03 eV (+0.12 eV), and 3 more had a value in only one of the searches. Rearranged structures are only met by chance, and it met one over 0.1 eV below the usual search's lowest in 4 of those cases. In one its lowest site was 0.1 eV (3%) lower.", "Thicker or wider slabs of this sort weren't tried with an adatom."], "meanings": "An adsorption energy is from the clean slab and the free atom, and is negative where the atom binds. A barrier for hopping is the highest saddle on the lowest route that was found from the adatom's lowest site to a copy of it, less that site's energy. A structure counts as rearranged, and not as a site, if an atom of the slab has left its place, or if the adatom lies over 2 Å below where it would touch the slab from above (by covalent radii).", "doubts": ["Some of these results are doubtful; see the notes after them."], "energies_eV": {"barrier for hopping, in the easiest direction": {"r²SCAN+rVV10": 2.344, "rev-vdW-DF2": 2.164, "RPBE": 2.094}, "adsorption energy": {"r²SCAN+rVV10": -5.559, "rev-vdW-DF2": -5.264, "RPBE": -4.878}}, "agreement_between_methods": ["The barrier for hopping spans 0.250 eV among these 3 methods, or 11% of their mean size.", "The adsorption energy spans 0.681 eV among these 3 methods, or 13% of their mean size.", "They agree on the sign of each energy that more than one of them gives."], "rates_per_second": {"about": "At 25, 100, 250 and 400 °C, for crossing one copy of that saddle from the site that its barrier counts from, by transition-state theory with no tunnelling or recrossing. Every method takes r²SCAN+rVV10's prefactors, which treat the adatom alone, on a held slab, as a quantum harmonic oscillator. The prefactors haven't been checked against measurements, and an error of 0.1 eV in a barrier changes a rate 49-fold at 25 °C and 5.6-fold at 400 °C.", "hopping, in the easiest direction": {"prefactor": "1.9e13, 1.6e13, 1.4e13, 1.4e13 (from vibrations of 9.8, 9.8 and 25.4 THz at the site, and 12.5 and 15.6 THz across the saddle)", "r²SCAN+rVV10": "4.5e-27, 3.6e-19, 3.8e-10, 3.8e-5", "rev-vdW-DF2": "4.9e-24, 9.7e-17, 2.0e-8, 8.5e-4", "RPBE": "7.5e-23, 8.5e-16, 9.6e-8, 2.9e-3", "fastest_over_slowest": "1.7e4, 2.4e3, 2.6e2, 74"}}, "routes_in_r²SCAN+rVV10": {"barrier for hopping, in the easiest direction": "Routes of this height span the whole plane. On the corrected potential one of them has 1 move, of 3.2 Å, and advances by (-3.2, 0.0) Å."}, "sites_and_saddles_in_r²SCAN+rVV10": {"lowest site": {"nearest_neighbours_A": "1 N at 1.43, 4 Zr at 2.60", "height_over_the_clean_slab's_outermost_atom_A": 1.17, "most_displaced_atom_of_the_slab": "N, by 0.26 Å", "adatom's_Bader_charge_e": -0.07, "adatom's_Hirshfeld_moment_muB": 0.0, "change_in_the_work_function_eV": 0.82, "atoms_around_the_adatom_A": "B 0.00 0.00 0.00; N 0.00 0.00 -1.43; Zr -1.63 -1.63 -1.21; Zr 1.63 -1.63 -1.21; Zr -1.63 1.63 -1.21; Zr 1.63 1.63 -1.21; N 0.00 -3.26 -1.23; N -3.26 0.00 -1.23; N 3.26 0.00 -1.23; N 0.00 3.26 -1.23; Zr 0.00 0.00 -3.49; N -1.62 -1.62 -3.44; N 1.62 -1.62 -3.44; N 1.62 1.62 -3.44; N -1.62 1.62 -3.44"}, "saddle of the hop": {"energy_over_the_lowest_site_eV": 2.344, "nearest_neighbours_A": "2 N at 2.31, 2 Zr at 2.32", "height_over_the_clean_slab's_outermost_atom_A": 1.56, "most_displaced_atom_of_the_slab": "Zr, by 0.13 Å", "adatom's_Bader_charge_e": -0.62, "adatom's_Hirshfeld_moment_muB": 0.0, "change_in_the_work_function_eV": 0.92, "adatom's_rough_share_of_the_motion_along_the_path": 0.92, "atoms_around_the_adatom_A": "B 0.00 0.00 0.00; N -1.65 0.00 -1.61; N 1.65 0.00 -1.61; Zr 0.00 -1.69 -1.59; Zr 0.00 1.69 -1.59; N -1.63 3.26 -1.57; N -1.63 -3.26 -1.57; N 1.63 -3.26 -1.57; N 1.63 3.26 -1.57; Zr -3.24 -1.62 -1.69; Zr 3.24 -1.62 -1.69; Zr -3.24 1.62 -1.69; Zr 3.24 1.62 -1.69; Zr -1.59 0.00 -3.87; Zr 1.59 0.00 -3.87; N 0.00 -1.62 -3.88"}}, "clean_surface": {"work_function_eV": {"r²SCAN+rVV10": 2.27, "rev-vdW-DF2": 2.72, "RPBE": 2.16}, "top_layer's_d_band_centre_from_the_Fermi_level_eV": {"r²SCAN+rVV10": {"Zr": 1.39}}}, "free_atom": {"moment_muB": {"r²SCAN+rVV10": 1.0, "rev-vdW-DF2": 1.0, "RPBE": 1.0}}, "notes_on_the_results": {"doubts": ["For the lowest site, saddle of the hop and clean slab, the program warned in r²SCAN+rVV10 that some electron density remains in the middle of the vacuum.", "For the lowest site, saddle of the hop and clean slab, the program warned in rev-vdW-DF2 that some electron density remains in the middle of the vacuum.", "For the lowest site, saddle of the hop and clean slab, the program warned in RPBE that some electron density remains in the middle of the vacuum."]}, "run_times": ["r²SCAN+rVV10 relaxation of a clean slab (72 atoms): 314 s on 16 vCPUs (AMD EPYC).", "search for sites and paths on the learned potential PET-MAD-S v1.6.0 (73 atoms): 63 s on 8 vCPUs (AMD EPYC).", "r²SCAN+rVV10 single points that steer the search in the DFT code (73 atoms): 16 s on one H100.", "search for sites and paths on the learned potential PET-MAD-S v1.6.0, corrected to the DFT points so far, 2 runs (73 atoms): 164 to 198 s each on 8 vCPUs (AMD EPYC).", "r²SCAN+rVV10 points that settle a minimum, and its search for lower states, in the DFT code (73 atoms): 39 s on one H100.", "r²SCAN+rVV10 points that settle a saddle, and its search for lower states, in the DFT code (73 atoms): 42 s on one H100.", "r²SCAN+rVV10 single point of a clean slab, with the search for lower states, in the DFT code (72 atoms): 300 s on 16 vCPUs (AMD EPYC).", "r²SCAN+rVV10 states of a free atom in the DFT code (1 atoms): 610 s on 8 vCPUs (Intel Xeon).", "r²SCAN+rVV10 single points for the adatom's vibrations in the DFT code, 2 runs (73 atoms): 19 s each on one H100.", "rev-vdW-DF2 relaxation of a clean slab, 2 runs (72 atoms): 18 to 188 s each on 16 vCPUs (AMD EPYC).", "rev-vdW-DF2 single point of a clean slab, with the search for lower states, in the DFT code (72 atoms): 168 s on 16 vCPUs (AMD EPYC).", "rev-vdW-DF2 states of a free atom in the DFT code (1 atoms): 154 s on 8 vCPUs (AMD EPYC 9755).", "rev-vdW-DF2 points that settle a minimum, and its search for lower states, in the DFT code (73 atoms): 29 s on one H100.", "rev-vdW-DF2 points that settle a saddle, and its search for lower states, in the DFT code (73 atoms): 34 s on one H100.", "RPBE relaxation of a clean slab, 2 runs (72 atoms): 15 to 161 s each on 16 vCPUs (AMD EPYC).", "RPBE single point of a clean slab, with the search for lower states, in the DFT code (72 atoms): 232 s on 16 vCPUs (AMD EPYC).", "RPBE states of a free atom in the DFT code (1 atoms): 128 s on 8 vCPUs (AMD EPYC 9755).", "RPBE points that settle a minimum, and its search for lower states, in the DFT code (73 atoms): 27 s on one H100.", "RPBE points that settle a saddle, and its search for lower states, in the DFT code (73 atoms): 41 s on one H100."]}